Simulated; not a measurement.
{"formula": "ScFe2Pd9", "space_group": "P4/mmm", "property": "orbital make-up of the electronic states", "method": {"name": "r²SCAN, with Löwdin's projections of the states", "program": "our DFT code", "known_error": "In our tests on 61 crystals, our DFT code and VASP agreed within 0.05 eV on a centre and 1 point on a share nine times in ten, but another choice of orbitals often changes a share by 10 to 60% of itself, and typically moves a centre by 0.1 eV, or by 0.3 for an early metal's d and 0.7 for a metal's p."}, "notes": ["Our DFT code projects the states on free atoms' orbitals, made orthogonal by Löwdin's method, and our own script averages over energy, so counts and shares are approximate.", "A shell's centre is the mean energy of the middle 80% of its filled states, over all its element's atoms, and its marks are the means around their 10% and 90% points. Its count includes its share of the bonds, so a formally empty shell has one too.", "Energies are from the Fermi level, and states are counted down to −12 eV, or −17 for Sc 3d. A shell may have gaps between its marks, so its centre is a mean and needn't be a level. Weight in a distant band can pull a mark far out, and the centre too.", "Densities of states are of both spins, and are converged to about 5%, except beside narrow peaks and in dips. Those at the Fermi level are averaged over about 0.1 eV, so beside a steep edge they take in its tail.", "The rest of the states lies in shells that aren't named, such as most elements' outer s, or in no orbital, as between the atoms. Most metals' empty p shells aren't projected on, so their neighbours' counts and shares take in part of that weight.", "The d shell of Sc is wide enough to take in part of the neighbours' states, so its weight in the filled states and at the Fermi level can be too high.", "The remaining notes are on the crystal's structure and ground state.", "r²SCAN puts the magnetic metals Cr, Fe and Co too low in energy beside many of their compounds, so one that has been made can seem unstable, most of all where that element is among its competing phases.", "r²SCAN can give a metal moments that are too large, or that the real one lacks, and can choose the wrong order."], "structure": {"cell": {"a": 3.9, "c": 11.694}, "sites": [["Sc", "1a", 0, 0, 0], ["Fe", "2g", 0, 0, 0.3365], ["Pd", "1c", 0.5, 0.5, 0], ["Pd", "2e", 0, 0.5, 0.5], ["Pd", "2h", 0.5, 0.5, 0.3369], ["Pd", "4i", 0, 0.5, 0.1747]], "relaxed_in": "r²SCAN", "starting_structure": "a calculated one from the Alexandria database"}, "values": {"filled_shells": {"Sc 3d": {"electrons_per_atom": 1.7, "centre_eV": -2.67, "lower_mark_eV": -4.7, "upper_mark_eV": -0.6}, "Fe 3d": {"electrons_per_atom": 6.3, "centre_eV": -4.09, "lower_mark_eV": -5.5, "upper_mark_eV": -1.3}, "Pd 4d": {"electrons_per_atom": 9.3, "centre_eV": -2.88, "lower_mark_eV": -4.8, "upper_mark_eV": -1.0}}, "states_at_the_fermi_level_per_eV_per_atom": 0.51, "mean_states_per_eV_per_atom_in_ranges_from_the_fermi_level": {"−1.5 to 0 eV": 1.05, "−0.3 to 0 eV": 0.76, "0 to 0.3 eV": 0.41, "0 to 1.5 eV": 0.67}, "shares_at_the_fermi_level_percent": {"Pd 4d": 66, "Fe 3d": 10, "Sc 3d": 4, "the rest": 19}, "states_at_the_fermi_level_per_eV_per_atom_of_its_element": {"Sc 3d": 0.24, "Fe 3d": 0.32, "Pd 4d": 0.45}}, "ground_state": {"method": "r²SCAN", "program": "our DFT code", "energy_above_hull_meV_per_atom": 11, "magnetic_order": "ferromagnetic"}, "notes_on_the_results": {"notes": ["Within 1.5 eV of the Fermi level the density of states, per eV and atom and averaged over about 0.1 eV, is highest (1.98) at the lower end of that range. Within 1.5 eV of the Fermi level it is lowest (0.34) at the upper end of that range."]}, "run_times": {"this_property": ["Our DFT code, r²SCAN single point with density of states (12 atoms, 243 k-points, 1,734-point k-mesh for the density of states, spin-polarised): 50 s on 16 vCPUs (AMD EPYC)."]}}